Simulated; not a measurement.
{"formula": "Na2UO2(P2O7)", "space_group": "Pna2_1", "property": "point defect", "of": {"defect": "interstitial Na"}, "method": {"name": "r²SCAN supercell at one k-point, searched from several starting structures in PBEsol, corrected for its size, and set against HSE06's band edges", "program": "VASP 6.6.1, with our DFT code for the band edges and the permittivity, and pydefect 0.10.1 for the correction"}, "notes": ["Charges from +1 to −1 were calculated, in a supercell of 112 atoms whose images lie 10.7 Å apart. There, at one mean-value k-point, away from Γ, VASP relaxed eight defect structures with PBEsol, and then, with r²SCAN, the best at each charge that the defect held. A relaxation stops, often at its first step in the second functional, once it is predicted to gain under 4 meV more in the first or 8 meV in the second, and that gain is counted. One that runs out of steps may have up to 50 meV left. The size correction (after Kumagai and Oba) uses a static permittivity of 6.5 to 11.9 by axis.", "The band edges are HSE06's, by our DFT code, 4.3 eV apart. Aligned by the mean electrostatic potential, HSE06's valence-band top lies 0.75 eV below r²SCAN's, and its conduction-band bottom 0.94 eV above r²SCAN's, whose gap is 2.62 eV with the supercell's settings. These values leave out spin–orbit coupling, which narrows the ground state's gap by 0.26 eV. Unless it is said below, a deep level stays put while those edges move, so its depth changes by that edge's shift.", "Only its likeliest places were calculated, so a lower one may have been missed. Only the nearest neighbours are listed, so longer bonds may be left out.", "The remaining notes are on the crystal's structure and ground state.", "Where empty 5f levels set the gap, that in r²SCAN can be far narrower than a hybrid functional's, and we haven't tested it against measurement.", "With spin–orbit coupling a gap in r²SCAN is usually too narrow, so it needn't be nearer the real one than the gap without."], "caution": "Some of these results are doubtful; see the notes after them.", "structure": {"cell": {"a": 13.317, "b": 8.089, "c": 6.976}, "sites": [["Na", "4a", 0.0327, 0.017, 0], ["Na", "4a", 0.1643, 0.265, 0.2672], ["U", "4a", 0.2001, 0.7507, 0.2601], ["P", "4a", 0.0767, 0.3421, 0.7604], ["P", "4a", 0.0972, 0.7113, 0.7601], ["O", "4a", 0.0109, 0.8308, 0.7567], ["O", "4a", 0.0214, 0.7533, 0.2515], ["O", "4a", 0.0437, 0.5314, 0.7764], ["O", "4a", 0.14, 0.2915, 0.9337], ["O", "4a", 0.1447, 0.3164, 0.5882], ["O", "4a", 0.1762, 0.9697, 0.264], ["O", "4a", 0.1613, 0.7121, 0.5798], ["O", "4a", 0.1639, 0.7334, 0.9357], ["O", "4a", 0.2247, 0.5343, 0.2505]], "relaxed_in": "r²SCAN", "starting_structure": "a measured one from the Crystallography Open Database"}, "values": {"stable_charges": null, "transition_levels": null, "formation_energy_with_fermi_level_at_valence_band_top_eV": null, "formation_energy_with_fermi_level_in_mid_gap_eV": null}, "ground_state": {"method": "r²SCAN", "program": "our DFT code", "energy_above_hull_meV_per_atom": 0, "magnetic_order": "none"}, "notes_on_the_results": {"notes": ["The defect's levels aren't settled, since at a charge of 0 and −1 a run didn't finish or didn't settle.", "The study goes on without counting those runs of the defect, so none of the numbers below is settled. That leaves no calculated state at a charge of −1, though one there may be stable. It may lie far lower, so any formation energy below may be far too high, and any charge beyond those that were calculated is a guess. As the Fermi level rises through the gap, the defect's charge goes from +1 to 0. (+1/0) lies 3.29 eV above the valence-band top and 1.02 eV below the conduction-band bottom. A missing state could only deepen the donor level.", "At a charge of +1, it has 6 O at 2.29 to 2.63 Å, and one Na atom has moved 1.0 Å away from it. At a charge of 0, with one unpaired electron and 84% of the atoms' spin on four U, it has 6 O at 2.20 to 2.56 Å.", "Formation energy, not settled: −0.33 eV with the Fermi level in mid-gap (−2.48 eV at the valence-band top and 0.81 eV at the conduction-band bottom), under the conditions of growth that favour the defect most, with a chemical potential, counted from the element at 0 K, of −2.44 eV for Na, in equilibrium with solid Na₄P₂O₇ from the Materials Project, solid U₂O₅ (structure by analogy) and solid UO(PO₄) (structure by analogy). Under the conditions that favour it least, it costs 1.20 eV more. Where the energy is below zero, the defect would form until it had moved the Fermi level.", "At a charge of 0 the defect can capture a hole from the valence-band top, which frees 3.29 eV. Its luminescence isn't settled, since its levels aren't, so these numbers are only for information. The atoms then move, by 10.6 amu^½ Å in mass-weighted distance, and give 0.67 eV to phonons, so the emission peaks at 2.61 eV. Of that relaxation, 0.29 eV is the correction for the cell's size, mostly for the ions' polarisation beyond it. The motion and its forces are only those within the cell. By the forces that set off that motion, the phonons' mean energy is 56 meV, and so the Huang–Rhys factor is 12. That makes the band 0.46 eV wide at half its height in the cold, and 0.51 eV at 300 K. The two states' parabolas cross 2.5 eV up, which is the classical barrier to capture without light. Any error in HSE06's gap passes into these energies.", "At a charge of 0 and −1 at least one starting structure didn't settle, or rearranged the whole cell, and is left out. Much of the conduction-band bottom lies on U, whose 5f levels r²SCAN misplaces, so the defect's levels are less sure than usual.", "The remaining notes are on the crystal's structure and ground state.", "The ground state's band edges weren't searched for again with spin–orbit coupling, so its gap with that may be too wide."], "on_the_method": {"known_error": "This sort of defect wasn't checked systematically, but donors' levels deeper than 0.1 eV were 0.4 eV from measured ones on average, and anion vacancies' 0.6 eV; formation energies were 0.5 eV off for Schottky and Frenkel pairs, nearly all in halides, and a like calculation of neutral oxygen vacancies was 0.8 eV off."}}, "run_times": {"this_property": ["Our DFT code, r²SCAN single point (56 atoms, 18 k-points): 14 s on 16 vCPUs (AMD EPYC).", "Our DFT code, HSE06 single point (56 atoms, 18 k-points): 4.5 min on 32 vCPUs (AMD EPYC).", "Our DFT code, r²SCAN single point with band energies (56 atoms, 32 k-points, bands at 4 k-points): 23 s on 16 vCPUs (AMD EPYC).", "Our DFT code, r²SCAN DFPT Γ-point phonons, permittivity and Born charges with their ground state (56 atoms, 24 k-points, 96-point k-mesh for the field's response in a reduced basis): 2.3 h on 16 vCPUs (AMD EPYC).", "pydefect, finite-size charge corrections, 7 runs: 2 to 4 s each on 4 vCPUs, summing to 19 s.", "Its runs, timed or not, include those on the perfect crystal, and any on an element, but not those behind its hull of competing phases."]}}